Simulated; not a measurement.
{"material": "amorphous Zr₆₂Ni₂₁Cu₁₇", "nominal_atomic_percent": {"Cu": 17.0, "Ni": 21.0, "Zr": 62.0}, "how_its_cells_were_made": "The learned potential PET-MAD-S 1.6 cooled 6 melts of about 100 atoms (starting temperature 1800 to 2100 K) at 14 to 17 K/ps, with its pressure corrected to DFT's, to 45% of their starting temperature, and then to 300 K in a few ps. VASP, in r²SCAN at one k-point, without spin, then relaxed each glass's atoms and volume at 0 K. So fast a quench leaves more disorder than a real glass has, and the composition may really crystallise or unmix.", "cells": 6, "density": {"method": "The volume that VASP's r²SCAN gave after the learned potential's quench.", "known_error": "Against 31 measured amorphous metals it was 3% high on average, and its root-mean-square error in a change was 9%.", "g_per_cm3": 7.18}, "resistivity": {"method": "Calculated by the Kubo–Greenwood formula, in r²SCAN without spin, by our plane-wave PAW DFT code, at 500 eV on a shifted 3×3×3 mesh. The formula's delta function is broadened to a half-width of 0.1 eV at 1/e of its height. The cells' conductivities are averaged over the axes and then over the cells. The structure is VASP's relaxed one, with no thermal motion, so the temperature enters only by the Fermi function. Spin–orbit coupling, localisation beyond the cell, and a real sample's impurities, voids and surfaces are left out.", "known_error": "It narrowly missed our bar on 93 measured amorphous metals with under 40% of Mn, Fe and Co. It was about 10% low on average, and the root-mean-square error of the logarithm was 26% (32% among films), against 53% for one constant. By a split made afterwards, the 71 that are based on transition metals give 21% against 28%, with 83% of clearly different pairs in the right order, where our bar is 85%. All ten that measure over 300 µΩ cm came out at 0.4 to 0.7 of that. Only one of the 93 held nitrogen, and none was a boride or phosphide of an early transition metal.", "numerical_tests": "In tests on other cells, a 4×4×4 mesh moved seven resistivities by −2 to +7%. In PBEsol, 200 atoms moved three glasses' by about 1%, and raised a better conductor's by 19%. Our own sum on VASP's matrix elements agreed within 3% in three cells, in r²SCAN and PBEsol.", "at_300_k_microohm_cm": 162.0, "its_standard_error_over_the_cells": 3.0, "by_cell_microohm_cm": {"1": 154.0, "2": 174.0, "3": 164.0, "4": 160.0, "5": 167.0, "6": 156.0}, "at_other_broadenings_microohm_cm": {"0.05 eV": 165.0, "0.2 eV": 159.0, "0.4 eV": 155.0}, "notes_on_the_results": {"cautions": ["Among the checked alloys that were calculated at 100 to 200 µΩ cm, one constant did as well as this method (22%), so a small difference from another such alloy may not be real."]}}, "thermal_conductivity": {"method": "The electrons' part is from the same Kubo–Greenwood sums, in r²SCAN without spin, by our plane-wave PAW DFT code. The vibrations' part is by the harmonic theory of Allen and Feldman, in r²SCAN without spin, by our plane-wave PAW DFT code. That relaxed the atoms of cells 1 and 2 again, and found the force constants by perturbation theory, at 500 eV and Γ with the levels smeared by 0.2 eV. They were interpolated to 4×4×4 wavevectors, and the theory's delta function was given a standard deviation of 0.44 to 0.48 meV. The structure is frozen at every temperature. Anharmonicity and the long free paths of sound waves are left out.", "known_error": "It failed our check on 17 totals from laboratories, with a root-mean-square error of the logarithm of 44%, against 42% for a guess from one resistivity for all. Without one paper's three Fe–Sn films, whose values are indirect, those are 27 and 39%. By a split made afterwards, the seven non-magnetic ones, all bulk glasses of Zr or Pd, give 9 and 15%, but are too few to judge by. The electrons' part has the resistivity's error. In five non-magnetic glasses the vibrations' part was 0.4 to 0.8 of what the measured total leaves after the Wiedemann–Franz law. Only room temperature was compared.", "cautions": ["Some of these results are doubtful; see the notes after them."], "total_at_300_k_w_per_m_k": 5.15, "electrons_part_at_300_k_w_per_m_k": 4.53, "their_lorenz_number_v2_per_k2": 2.44e-08, "vibrations_part_at_300_k_w_per_m_k": 0.63, "total_by_temperature_w_per_m_k": {"100 K": 2.03, "150 K": 2.84, "200 K": 3.62, "250 K": 4.39, "300 K": 5.15, "400 K": 6.7, "500 K": 8.26, "600 K": 9.83}, "notes_on_the_results": {"cautions": ["In cells 1 and 2, some interpolated modes away from Γ are imaginary, and are left out."]}}, "thermopower": {"method": "The same Kubo–Greenwood sums, in r²SCAN without spin, by our plane-wave PAW DFT code.", "known_error": "It isn't converged in the mesh or the broadening, and halving or doubling that flipped its sign in about a third of 270 alloys. In three papers' nine glasses, eight of them based on Ca or Ga, its sign was right, and its root-mean-square error was 4 µV/K, against 6 for guessing zero. It didn't follow their changes with composition.", "at_300_k_microvolt_per_k": 1.7, "its_standard_error_over_the_cells": 0.6, "at_other_broadenings_microvolt_per_k": {"0.05 eV": 2.9, "0.2 eV": 1.9}}, "density_of_states": {"method": "Our sums over the same levels, in r²SCAN without spin, by our plane-wave PAW DFT code, each broadened by exp(−x²/s²) with s = 0.15 eV, and counting both spins.", "known_error": "It wasn't checked against measurements. A measured Sommerfeld coefficient is larger than the bare one, by the electrons' coupling to vibrations and spins.", "at_the_fermi_level_per_ev_and_atom": 0.94, "bare_sommerfeld_coefficient_mj_per_k2_and_mole_of_atoms": 2.2, "by_depth_below_the_fermi_level_per_ev_and_atom": {"0.5 eV": 1.06, "1 eV": 1.0, "1.5 eV": 0.99, "2 eV": 1.47, "2.5 eV": 1.77, "3 eV": 1.58, "3.5 eV": 1.85, "4 eV": 1.61, "4.5 eV": 0.46, "5 eV": 0.22, "5.5 eV": 0.15, "6 eV": 0.11, "6.5 eV": 0.07, "7 eV": 0.04, "7.5 eV": 0.0, "8 eV": 0.0}}, "thermodynamics": {"method": "Our harmonic sums over the modes of cells 1 and 2, in r²SCAN without spin, by our plane-wave PAW DFT code, at constant volume and with no part for electrons or spins.", "known_error": "They weren't checked against measurements. They leave out anharmonicity, expansion, the glass transition and the configurational entropy.", "heat_capacity_j_per_g_k": {"100 K": 0.222, "150 K": 0.265, "200 K": 0.284, "250 K": 0.294, "300 K": 0.299, "400 K": 0.305, "500 K": 0.307, "600 K": 0.309}, "vibrational_entropy_at_300_k_j_per_k_and_mole_of_atoms": 37.8, "zero_point_energy_mev_per_atom": 26.0}, "run_times": ["r²SCAN ground state and Kubo–Greenwood sums in our DFT code, 6 runs (98 to 105 atoms): 377 to 554 s each on 16 vCPUs (AMD EPYC).", "r²SCAN relaxation, perturbation theory and Allen–Feldman sums in our DFT code, 2 runs (98 to 105 atoms): 992 to 4,502 s each on 16 vCPUs (AMD EPYC)."]}